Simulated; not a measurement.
{"formula": "CuMgZnF6", "space_group": "P4_2nm", "property": "infrared spectrum", "method": {"name": "r²SCAN, from the harmonic vibrations at Γ and the Born charges, with those charges from Berry phases, and with the electronic permittivity in HSE06", "program": "dft", "known_error": "In our tests of r²SCAN on 200 measured infrared and Raman lines of 41 crystals, half of the frequencies were within 1.6% and nine in ten within 7%, soft ones worst, but no intensity was compared with a measurement; none of those tests was on a magnet."}, "notes": ["In our tests HSE06's electronic permittivity was 5% below the measured one in MnO, and 7 to 25% below PBEsol+U's in four oxides.", "By symmetry, the optical modes are 3B1 + 9B2, seen in Raman spectra alone; 8A1 + 14E, seen in both Raman and infrared spectra; and 3A2, seen in neither.", "Only a few kinds of bond are examined in naming a mode's motion, so it may also stretch others.", "The magnetic order has less symmetry than the atoms, and the modes are averaged over its domains, so any splitting that it causes is left out.", "The lines are at their harmonic, transverse frequencies. Stability away from Γ wasn't calculated. Intensities are areas, averaged over directions and for a mole of the formula as it's written. A relative one has the largest as 100, and is null where symmetry forbids the line. Brackets give the direction of the field that is absorbed. Only the main shares of the kinetic energy are given.", "The remaining notes are on the crystal's structure and ground state.", "r²SCAN can choose the wrong magnetic order, or give one to a crystal that really has none."], "caution": "Some of these results are doubtful; see the notes after them.", "values": {"infrared_active_lines": 22, "strongest_line_cm-1": 426, "its_intensity_km_per_mol": 449, "total_intensity_km_per_mol": 2207, "highest_polar_longitudinal_frequency_cm-1": 587, "lines": [{"frequency_cm-1": 67, "symmetry": "E (⊥ c)", "relative_intensity": 0, "raman_active": true, "kinetic_energy": "F 51%, Zn 39%"}, {"frequency_cm-1": 70, "symmetry": "B1", "relative_intensity": null, "raman_active": true, "kinetic_energy": "F 100%"}, {"frequency_cm-1": 105, "symmetry": "E (⊥ c)", "relative_intensity": 0, "raman_active": true, "kinetic_energy": "Cu 57%, F 28%"}, {"frequency_cm-1": 133, "symmetry": "A2", "relative_intensity": null, "raman_active": false, "kinetic_energy": "F 100%"}, {"frequency_cm-1": 138, "symmetry": "E (⊥ c)", "relative_intensity": 5, "raman_active": true, "kinetic_energy": "F 56%, Zn 32%"}, {"frequency_cm-1": 150, "symmetry": "B2", "relative_intensity": null, "raman_active": true, "kinetic_energy": "Zn 46%, Cu 35%, F 15%"}, {"frequency_cm-1": 159, "symmetry": "A2", "relative_intensity": null, "raman_active": false, "kinetic_energy": "F 100%"}, {"frequency_cm-1": 179, "symmetry": "E (⊥ c)", "relative_intensity": 30, "raman_active": true, "kinetic_energy": "F 57%, Zn 28%"}, {"frequency_cm-1": 192, "symmetry": "E (⊥ c)", "relative_intensity": 1, "raman_active": true, "kinetic_energy": "F 94%"}, {"frequency_cm-1": 193, "symmetry": "B2", "relative_intensity": null, "raman_active": true, "kinetic_energy": "Cu 37%, Zn 33%, F 30%"}, {"frequency_cm-1": 201, "symmetry": "E (⊥ c)", "relative_intensity": 48, "raman_active": true, "kinetic_energy": "F 54%, Cu 44%"}, {"frequency_cm-1": 211, "symmetry": "E (⊥ c)", "relative_intensity": 6, "raman_active": true, "kinetic_energy": "F 74%, Zn 18%"}, {"frequency_cm-1": 228, "symmetry": "A1 (∥ c)", "relative_intensity": 9, "raman_active": true, "kinetic_energy": "Zn 67%, Cu 24%"}, {"frequency_cm-1": 229, "symmetry": "B1", "relative_intensity": null, "raman_active": true, "kinetic_energy": "F 100%"}, {"frequency_cm-1": 244, "symmetry": "B1", "relative_intensity": null, "raman_active": true, "kinetic_energy": "F 100%"}, {"frequency_cm-1": 246, "symmetry": "B2", "relative_intensity": null, "raman_active": true, "kinetic_energy": "F 59%, Mg 39%"}, {"frequency_cm-1": 271, "symmetry": "A2", "relative_intensity": null, "raman_active": false, "kinetic_energy": "F 100%"}, {"frequency_cm-1": 277, "symmetry": "E (⊥ c)", "relative_intensity": 7, "raman_active": true, "kinetic_energy": "F 68%, Mg 23%"}, {"frequency_cm-1": 289, "symmetry": "A1 (∥ c)", "relative_intensity": 48, "raman_active": true, "kinetic_energy": "Cu 50%, F 34%", "motion": "stretches Cu–F"}, {"frequency_cm-1": 303, "symmetry": "E (⊥ c)", "relative_intensity": 1, "raman_active": true, "kinetic_energy": "F 62%, Mg 27%"}, {"frequency_cm-1": 311, "symmetry": "E (⊥ c)", "relative_intensity": 0, "raman_active": true, "kinetic_energy": "F 49%, Mg 26%"}, {"frequency_cm-1": 328, "symmetry": "E (⊥ c)", "relative_intensity": 0, "raman_active": true, "kinetic_energy": "F 63%, Mg 22%"}, {"frequency_cm-1": 346, "symmetry": "A1 (∥ c)", "relative_intensity": 17, "raman_active": true, "kinetic_energy": "F 86%"}, {"frequency_cm-1": 349, "symmetry": "A1 (∥ c)", "relative_intensity": 56, "raman_active": true, "kinetic_energy": "F 78%, Mg 21%"}, {"frequency_cm-1": 364, "symmetry": "B2", "relative_intensity": null, "raman_active": true, "kinetic_energy": "F 81%"}, {"frequency_cm-1": 386, "symmetry": "A1 (∥ c)", "relative_intensity": 18, "raman_active": true, "kinetic_energy": "F 72%, Mg 27%", "motion": "stretches Mg–F and Cu–F"}, {"frequency_cm-1": 393, "symmetry": "B2", "relative_intensity": null, "raman_active": true, "kinetic_energy": "F 88%"}, {"frequency_cm-1": 394, "symmetry": "A1 (∥ c)", "relative_intensity": 13, "raman_active": true, "kinetic_energy": "F 84%, Mg 15%", "motion": "stretches Mg–F"}, {"frequency_cm-1": 406, "symmetry": "E (⊥ c)", "relative_intensity": 33, "raman_active": true, "kinetic_energy": "F 75%, Cu 23%", "motion": "stretches Cu–F"}, {"frequency_cm-1": 408, "symmetry": "B2", "relative_intensity": null, "raman_active": true, "kinetic_energy": "F 95%", "motion": "stretches Cu–F"}, {"frequency_cm-1": 426, "symmetry": "E (⊥ c)", "relative_intensity": 100, "raman_active": true, "kinetic_energy": "F 77%", "motion": "stretches Mg–F"}, {"frequency_cm-1": 458, "symmetry": "B2", "relative_intensity": null, "raman_active": true, "kinetic_energy": "F 82%", "motion": "stretches Cu–F"}, {"frequency_cm-1": 481, "symmetry": "E (⊥ c)", "relative_intensity": 95, "raman_active": true, "kinetic_energy": "Mg 51%, F 48%", "motion": "stretches Mg–F"}, {"frequency_cm-1": 493, "symmetry": "A1 (∥ c)", "relative_intensity": 0, "raman_active": true, "kinetic_energy": "F 98%", "motion": "stretches Cu–F and Mg–F"}, {"frequency_cm-1": 510, "symmetry": "A1 (∥ c)", "relative_intensity": 1, "raman_active": true, "kinetic_energy": "F 97%"}, {"frequency_cm-1": 512, "symmetry": "B2", "relative_intensity": null, "raman_active": true, "kinetic_energy": "F 60%, Mg 35%", "motion": "stretches Mg–F"}, {"frequency_cm-1": 534, "symmetry": "B2", "relative_intensity": null, "raman_active": true, "kinetic_energy": "F 89%", "motion": "stretches Mg–F"}]}, "structure": {"cell": {"a": 4.6, "c": 9.493}, "sites": [["Cu", "2a", 0, 0, 0], ["Mg", "2a", 0, 0, 0.3331], ["Zn", "2a", 0, 0, 0.669], ["F", "4c", 0.1977, 0.1977, 0.1724], ["F", "4c", 0.2041, 0.2041, 0.4975], ["F", "4c", 0.2021, 0.2021, 0.8322]], "relaxed_in": "r²SCAN", "starting_structure": "a calculated one from the Alexandria database"}, "ground_state": {"method": "r²SCAN", "program": "dft", "energy_above_hull_meV_per_atom": 24, "magnetic_order": "antiferromagnetic"}, "notes_on_the_results": {"notes": ["The second strongest line, at 481 cm⁻¹, is 95% as strong as the strongest, so a small error could make them change places.", "The Born charges, as means over directions and each element's atoms, are 2.16 for Cu, 2.12 for Mg, 2.29 for Zn and −1.09 for F. A line's dipole needn't follow from the mean Born charges, since their principal values run from −1.66 to −0.66 for F.", "In this method a strain lowers the structure's energy, so it is mechanically unstable, and these values are for it undistorted.", "The remaining notes are on the crystal's structure and ground state.", "Without a U, the gap in r²SCAN of a compound with moments on an open d shell can be several times too narrow."]}, "run_times": {"this_property": ["r²SCAN finite-difference Γ-point phonons with their ground state (36 atoms, 72 k-points, spin-polarised): 48 min on 16 vCPUs (Intel Xeon).", "r²SCAN single point with Berry-phase polarisation, 55 runs (36 atoms, 128 k-points, spin-polarised): 52 s to 7.7 min each on 16 vCPUs (Intel Xeon), summing to 2.0 h.", "HSE06 single point (36 atoms, 24 k-points, spin-polarised): 2.6 min on 16 vCPUs (Intel Xeon).", "HSE06 DFPT permittivity and Born charges with their ground state (36 atoms, 24 k-points, further k-points of its own for the field's response, spin-polarised): 22 min on 32 vCPUs (Intel Xeon).", "Together these used 56 vCPU-hours."]}}